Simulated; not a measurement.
{"formula": "DyAgTe2", "space_group": "P-42_1m", "property": "lattice thermal conductivity", "of": {"temperature_K": 600}, "method": {"name": "the phonons' Boltzmann equation with three-phonon, four-phonon and isotope scattering, and wave-like tunnelling between branches, on forces from r²SCAN+rVV10", "program": "Our DFT code, phono3py 4.13 and FourPhonon 1.3, with our own scripts for the force constants", "known_error": "In our tests near 300 K, some in PBEsol, crystals that were too anharmonic for this method or had imaginary modes came out at 0.3 to 4 times the measured value."}, "notes": ["The crystal is taken as perfectly ordered, and any mixing of its elements on one kind of site, as in a solid solution, would usually lower the conductivity, and greatly if their masses differ widely.", "Wavevectors q are in the reciprocal axes of the conventional cell.", "Our tests of these vibrations against measurement had no crystal with a partly filled 4f shell in the core.", "The values leave out spin–orbit coupling.", "The remaining notes are on the crystal's structure and ground state.", "Dy is calculated as trivalent, with its 4f electrons held in the core, so their moment and levels are left out. Its PAW file is pslibrary's, regenerated with an added f projector that was set by agreement with VASP.", "r²SCAN+rVV10 puts Cu's and Ag's filled d levels too high, so such a compound's gap is typically 0.6 to 1.1 eV too narrow, and can close.", "The ground state's values with spin–orbit coupling are our DFT code's without it, plus the changes that VASP finds in r²SCAN, since our DFT code can't add it with our PAW files that hold 4f electrons in the core."], "caution": "Some of these results are doubtful; see the notes after them.", "structure": {"cell": {"a": 7.088, "c": 4.623}, "sites": [["Ag", "2a", 0, 0, 0], ["Dy", "2c", 0, 0.5, 0.1953], ["Te", "4e", 0.203, 0.703, 0.7096]], "relaxed_in": "r²SCAN+rVV10", "starting_structure": "a calculated one from the Materials Project"}, "values": {"conductivity_W_per_m_K": null}, "ground_state": {"method": "r²SCAN+rVV10", "program": "our DFT code", "energy_above_hull_meV_per_atom": 0, "magnetic_order_without_4f_moments": "none"}, "notes_on_the_results": {"notes": ["The conductivity isn't settled, since in displacements as large as thermal motion's at 600 K the cubic forces are 32.1% of the harmonic ones, and we trust force constants of the lattice at rest only up to 30%. The fitted force constants give no imaginary phonon.", "Its phonons' widths are on average 11.9% of their frequencies, where we trust this perturbation theory only up to 8%. The solution itself came to 0.65 W/(m K), as a mean over directions. That and the figures below may be far off, and count as no values. In our tests, crystals that were too anharmonic mostly came out at 0.4 to 0.9 times their measured conductivities, but CuI at 4 times. The force constants were fitted to the forces in 140 randomly displaced supercells, with Born charges found by perturbation theory in our DFT code with r²SCAN.", "By direction, the solution came to 0.66 W/(m K) in the plane of a and b, and 0.64 along c.", "The heat capacity is 1.42 MJ/(m³ K). In displacements as large as classical thermal motion's, the cubic forces are 32% of the harmonic ones. The strongest bonds set that figure, which says little of a loosely held atom. Over all the modes, most of which carry little heat, the phonons' widths are on average 11.9% of their frequencies. Four-phonon collisions make 21% of the scattering of those that carry the heat.", "Half of the heat is carried by phonons below 23 cm⁻¹, and nine tenths below 77, in a spectrum that reaches 170. Half is carried by free paths of over 14 nm, in modes that hold 0.52% of the heat capacity. Half is carried by phonons that are faster than 1.6 km/s, and half by those that live longer than 8.2 ps. These medians follow whichever modes still carry the heat, so more scattering can raise them.", "By frequency, in steps of 20 cm⁻¹ from zero, the shares of the heat are 42, 33, 11, 6, 4 and 1%, with 5% above 120. By branch, counted from the lowest at each wavevector, the first 6 carry 30, 20, 24, 1, 4 and 4%, and the other 18 together 17%.", "These are the 8 modes with the largest shares of the heat on this mesh of 1,215 wavevectors, each with its number of equivalent wavevectors, its frequency, speed and lifetime, and their joint share: branch 3 at q = (0, 0, 1/15), ×2, 14 cm⁻¹, 2.9 km/s, 80 ps, 7.2%; branch 3 at q = (1/9, 0, 1/15), ×8, 23 cm⁻¹, 2.9 km/s, 14 ps, 4.9%; branch 3 at q = (1/9, 0, 0), ×4, 16 cm⁻¹, 2.9 km/s, 24 ps, 4.8%; branch 1 at q = (1/9, 0, 0), ×4, 10 cm⁻¹, 1.8 km/s, 48 ps, 3.9%; branch 1 at q = (1/9, 0, 1/15), ×8, 9 cm⁻¹, 1.4 km/s, 48 ps, 3.5%; branch 2 at q = (0, 0, 1/15), ×2, 9 cm⁻¹, 1.9 km/s, 70 ps, 2.6%; branch 1 at q = (0, 0, 1/15), ×2, 9 cm⁻¹, 1.9 km/s, 70 ps, 2.6%; branch 2 at q = (1/9, 0, 1/15), ×8, 15 cm⁻¹, 1.9 km/s, 14 ps, 2.0%. The modes nearest Γ also stand for the longer waves that the mesh misses, so their shares, and those of the lowest frequencies, depend on the mesh. The four-phonon rates are sampled at random, so the lifetime and share of a mode that is scattered mostly that way can be far off.", "It would be 20% higher without four-phonon scattering, the same with one isotope of each element, and the same by relaxation times, which treat every collision as resisting the flow. Tunnelling between modes gives 29% of it, or 0.19 W/(m K), which is left out of the shares of the heat above. Our own correction for the longest sound waves, which phono3py's mesh samples poorly, gives 11% of the conductivity. In grains of 100 nm, whose walls scatter every phonon, it is 0.54 W/(m K), or 83% as much. That includes 0.19 W/(m K) of tunnelling, which was calculated again with the walls' scattering added to the modes' widths. Of the heat in those grains, tunnelling aside, half is carried below 28 cm⁻¹ and nine tenths below 88, and the lowest three branches carry 66%. With tunnelling, the conductivity within such a grain is 0.58 W/(m K) along a, 0.58 along b and 0.46 along c. Tunnelling isn't calculated again for the mean values without four-phonon scattering and with one isotope of each element, but is held at 0.19 W/(m K).", "By the fitted force constants, the lowest optical mode at Γ is 39 cm⁻¹, moving the atoms mostly perpendicular to c, with 42% of its kinetic energy on Ag, 30% on Dy and 29% on Te; and the lowest mode of the waves that double the cell, at A, is 28 cm⁻¹, with 47% of its kinetic energy on Te, 33% on Dy and 20% on Ag. Under 40 cm⁻¹ the fit can be off by tens of cm⁻¹, and can hide a weak instability. A mode can be low because its atoms are heavy, so these shares needn't show which atom is held most loosely.", "At 600 K its phonons are strongly damped. Heat then also shifts their frequencies, which is left out, and can change the value by a third or more. The 4f levels of Dy, which scatter phonons and hold heat in a real crystal, are left out.", "A separate calculation of its harmonic spectrum, by frozen waves, found no imaginary mode at its own wavevectors.", "The remaining notes are on the crystal's structure and ground state.", "Learned potentials relaxed some other structures of this formula and put them higher, and DFT didn't calculate them, so one may still be lower."]}, "run_times": {"this_property": ["Drawing of randomly displaced supercells: 1 s on 4 vCPUs (AMD EPYC).", "Our DFT code, r²SCAN+rVV10 single point, 126 runs: from 8 s (24 atoms, 12 k-points) to 59 s (40 atoms, 12 k-points) on 16 vCPUs (AMD EPYC), summing to 42 min.", "Our DFT code, r²SCAN+rVV10 single point, 18 runs (24 atoms): from 23 s to 41 s (both of those: 2×2×2 k-mesh) on 4 vCPUs (AMD EPYC), summing to 9.6 min.", "Our DFT code, r²SCAN DFPT permittivity and Born charges with their ground state (8 atoms, 90 k-points, 1,400-point k-mesh for the field's response in a reduced basis): 2.6 min on 16 vCPUs (AMD EPYC).", "phono3py and FourPhonon, phonon Boltzmann transport with three-phonon scattering and randomly sampled four-phonon processes, after a fit of force constants to given forces (8 atoms, 1,215 three-phonon q-points): 2.3 min on 16 vCPUs (AMD EPYC).", "Together these used 13 vCPU-hours."]}}